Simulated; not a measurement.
{"formula": "Y3CoNi8", "space_group": "R-3m", "property": "magnetic moments under pressure", "method": {"name": "r²SCAN, from cells of slightly less and more volume with the shape and atoms relaxed, at 0 K", "program": "dft", "known_error": "In our tests of r²SCAN on three strongly magnetic metals, the net moment's fall with pressure was within 12% of the measured one in two of them, but three times too small in YFe₂, and in 29 crystals whose d ln m/d ln V was 1 or more, another meta-GGA found no magnetic order in half, and typically differed by a factor of two in the rest."}, "notes": ["The remaining notes are on the crystal's structure and ground state.", "r²SCAN puts the magnetic metals Cr, Fe and Co too low in energy beside many of their compounds, so one that has been made can seem unstable, most of all where that element is among its competing phases.", "r²SCAN can give a metal moments that are too large, or that the real one lacks, and can choose the wrong order."], "caution": "The crystal's structure or ground state is in some doubt; see the notes after the results.", "structure": {"cell": {"a": 4.919, "c": 24.32}, "sites": [["Y", "3a", 0, 0, 0], ["Y", "6c", 0, 0, 0.1388], ["Co", "3b", 0, 0, 0.5], ["Ni", "6c", 0, 0, 0.333], ["Ni", "18h", 0.1664, 0.8336, 0.4146]], "relaxed_in": "r²SCAN", "starting_structure": "a calculated one from the Open Quantum Materials Database"}, "values": {"log_moment_slope_with_log_volume": 2.28, "hydrostatic_bulk_modulus_GPa": 135}, "ground_state": {"method": "r²SCAN", "program": "dft", "energy_above_hull_meV_per_atom": 31, "magnetic_order": "ferromagnetic", "kind_of_order_is_decided_in_this_method": false}, "notes_on_the_results": {"notes": ["With 2% less and more volume (steps of 0.02 in ln V), and the shape and atoms relaxed, in the same magnetic order, the pressure changes by +2.83 and −2.59 GPa, which is a bulk modulus of 135 GPa. Each 1% of volume changes a by 0.32% and c by 0.35%.", "The integral of the spin density's size, which is 0.38 μB per atom, changes by −4.53% when squeezed and by +4.57% when stretched, so d ln m/d ln V is 2.28. The net moment changes by −0.130 and +0.127 μB per formula unit.", "The remaining notes are on the crystal's structure and ground state.", "The magnetic order is undecided, since the lowest states are too close to rank with confidence."]}, "run_times": {"this_property": ["r²SCAN relaxation in a fixed cell, 5 runs (12 atoms, 500 k-points, spin-polarised): from 20 s (3 steps) to 1.9 min (4 steps) on 16 vCPUs, summing to 4.5 min."]}}